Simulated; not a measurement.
{"formula": "Pd5Ag", "space_group": "Cmmm", "property": "magnetocrystalline anisotropy and orbital moments", "method": {"name": "r²SCAN with spin–orbit coupling, in the projected form, by second variation, summed by tetrahedra", "program": "dft", "known_error": "On 20 ferromagnetic metals in our tests, given their measured structures and orders, it had the measured easy direction for 16 and the anisotropy constant within a factor of two for 10, but another order can reverse its sign. r²SCAN has no unique form for spins that can tilt. On 60 random magnets with small cells, in the DFT code but with smearing, older PAW data and coarser k-meshes, the spin–orbit part in its multicollinear form, which we trust less, differed from the projected form's by a median of 21%, and had the other sign for 6. In the projected form, second variation came within 10% of self-consistent runs for 56 of the 58 of those that had both."}, "notes": ["The anisotropy is for 0 K, and includes the dipolar energy. We haven't tested the orbital moments against measurements.", "An element's sites are numbered as they come in the structure."], "caution": "Some of these results are doubtful; see the notes after them.", "values": {"anisotropy_constant_MJ_per_m3": 0.12, "anisotropy_energy_meV_per_magnetic_atom": 0.013, "easy_axis": "a", "hard_axis": "b", "direction_is_clear_of_the_k_point_error": false, "spin_magnetisation_T": 0.16, "orbital_moments_μB": {"spins along a": {"Pd1": 0.041, "Pd2": 0.034, "Pd3": 0.038}, "spins along c": {"Pd1": 0.036, "Pd2": 0.034, "Pd3": 0.033}}}, "structure": {"cell": {"a": 3.937, "b": 11.882, "c": 3.923}, "sites": [["Pd", "2a", 0, 0, 0], ["Pd", "4i", 0, 0.3315, 0], ["Pd", "4j", 0, 0.167, 0.5], ["Ag", "2c", 0.5, 0, 0.5]], "relaxed_in": "r²SCAN", "starting_structure": "a calculated one from the Alexandria database"}, "ground_state": {"method": "r²SCAN", "program": "dft", "energy_above_hull_meV_per_atom": 11, "magnetic_order": "ferromagnetic", "kind_of_order_is_decided_in_this_method": false}, "notes_on_the_results": {"notes": ["Spin–orbit coupling is added to the collinear state by second variation. In r²SCAN the spin moments within atomic spheres are Pd1 0.29, Pd2 0.28, Pd3 0.25 μB.", "The easiest direction comes out as a. Spins along c cost 0.0135 meV per magnetic atom more, and along b, the hardest, 0.1089. The barrier between the first two is K = 0.118 MJ/m³, to within about 0.109 from the k-points and how they are summed. K is too near its error, so which direction is easier isn't settled.", "In meV per magnetic atom, the energy along c less that along a is made of −0.0115 from spin–orbit coupling in second variation with smearing, +0.0250 from removing the smearing and +0.0000 from the dipolar fields between the atoms (without a sample's shape). Half the change in each element's spin–orbit energy is Pd −0.0137, Ag −0.0022. That splits what two elements cause together equally between them, and would add up to the first part if second order were exact. Here the shares add up to −0.0158, which is far from it, so they are at best a rough guide to which element causes the anisotropy.", "Orbital moments are means over a site's atoms, projected on orthogonalised (Löwdin) atomic orbitals, in second variation, and positive where parallel to the atom's spin.", "The anisotropy field 2|K|/M would be 1.81 T and the hardness 2.35, but no field, magnetic hardness or energy product is given as a value, since K's sign isn't settled.", "The dipolar part is summed over the spin density of the run without spin–orbit coupling. It leaves out each atom's field on itself, taking an atom to be all the points that lie nearest to it.", "In its projected form, r²SCAN sees the spin density only along the direction that is being tested, so a tilt of the spins away from that direction has no exchange field.", "The finest k-mesh has 16,200 points. The directions' energies are summed on it by tetrahedra, which have no smearing but converge more slowly with the k-mesh. The density, the spin and orbital moments and the elements' shares have a Gaussian smearing of 0.1 eV. The PAW data and the cutoff, of 462 eV, are the defaults of the DFT code.", "The remaining notes are on the crystal's structure and ground state.", "The magnetic order is undecided, since the lowest states are too close to rank with confidence. DFT often gives a metal weak moments that the real one lacks, so this one's may not be real."]}, "run_times": {"this_property": ["r²SCAN single point (6 atoms, 600 k-points, spin-polarised): 23 s on 4 vCPUs (Intel Xeon).", "NumPy and SciPy, dipolar sum over the spin density: 3 s on 4 vCPUs (Intel Xeon).", "r²SCAN single point with force-theorem magnetic anisotropy, continued from the converged state, 2 runs (6 atoms, 600 k-points, spin-polarised): 2.9 min (4,800-point k-mesh for the non-self-consistent bands) and 7.0 min (16,200-point k-mesh for the non-self-consistent bands) on 4 vCPUs (Intel Xeon).", "Together these used 41 vCPU-minutes."]}}